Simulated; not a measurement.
{"formula": "C6H6KNaO7", "space_group": "P-1", "property": "refractive index and optical absorption", "method": {"name": "r²SCAN+rVV10 by independent particles, moved to HSE06's gap, without excitons, local fields, phonons or spin–orbit coupling", "program": "dft", "known_error": "In our tests on 54 crystals with direct gaps over 1.2 eV, it missed the refractive index measured below the gap by 3% on average, while Abbe numbers were about a quarter too high, and absorption near the edge was often only half the measured."}, "notes": ["The onsets share the error of HSE06's gap. In our tests on 19 crystals other than halides to which it gave over 6 eV, HSE06 missed the measured gap, mostly an edge of absorption, by 0.65 eV on average, and was usually too narrow.", "Coordinates of k are in the reciprocal axes of the conventional cell.", "The remaining notes are on the crystal's structure and ground state.", "The gap in r²SCAN+rVV10 is typically 20 to 30% too narrow, by our tests."], "caution": "The crystal's structure or ground state is in some doubt; see the notes after the results.", "structure": {"cell": {"a": 5.808, "b": 8.194, "c": 10.039, "alpha": 72.94, "beta": 76.57, "gamma": 71.22}, "sites": [["K", "2i", 0.1904, 0.2036, 0.7125], ["Na", "2i", 0.2645, 0.8768, 0.5531], ["H", "1a", 0, 0, 0], ["H", "1h", 0.5, 0.5, 0.5], ["H", "2i", 0.0928, 0.5966, 0.6584], ["H", "2i", 0.2002, 0.3861, 0.0022], ["H", "2i", 0.412, 0.6375, 0.8305], ["H", "2i", 0.3655, 0.558, 0.0981], ["H", "2i", 0.4351, 0.2019, 0.0668], ["C", "2i", 0.0892, 0.1518, 0.107], ["C", "2i", 0.2143, 0.3456, 0.2229], ["C", "2i", 0.2431, 0.275, 0.0933], ["C", "2i", 0.2517, 0.1899, 0.354], ["C", "2i", 0.4079, 0.533, 0.3073], ["C", "2i", 0.4046, 0.451, 0.1916], ["O", "2i", 0.0259, 0.5385, 0.7525], ["O", "2i", 0.0421, 0.8975, 0.7818], ["O", "2i", 0.1114, 0.1044, 0.9919], ["O", "2i", 0.0817, 0.1971, 0.4588], ["O", "2i", 0.3541, 0.6947, 0.2919], ["O", "2i", 0.4451, 0.0663, 0.349], ["O", "2i", 0.4796, 0.419, 0.4222]], "relaxed_in": "r²SCAN+rVV10", "starting_structure": "a measured one from the Crystallography Open Database"}, "values": {"refractive_index_at_long_wavelengths": 1.56, "electronic_permittivity": 2.45, "refractive_index_at_589_nm": 1.58, "refractive_index_at_589_nm_by_polarisation": {"at 19° from a": 1.53, "nearly perpendicular to the ac plane": 1.59, "at 32° from c": 1.61}, "birefringence_at_long_wavelengths": 0.073, "birefringence_at_589_nm": 0.077, "abbe_number": 64, "onset_of_direct_absorption_at_1_per_μm_eV": 6.65, "onset_above_band_gap_eV": 0.16, "onset_of_direct_absorption_at_10_per_μm_eV": 7.33, "direct_absorption_at_589_nm_per_μm": 0, "efficiency_of_an_ideal_solar_cell_0.5_μm_thick_by_direct_absorption_percent": 0.0}, "ground_state": {"method": "r²SCAN+rVV10", "program": "dft", "energy_above_hull_meV_per_atom": 121, "magnetic_order": "none"}, "notes_on_the_results": {"notes": ["Every transition is moved up by 1.35 eV, which makes the least direct gap 6.54 eV, as in HSE06. The band gap in HSE06 is 6.50 eV, and without phonons nothing is absorbed between the two.", "The transition across r²SCAN+rVV10's least direct gap, at a point near k = (0.36, 0.53, 0.2), is weak: its Kane energy 2|p|²/m is 0.01 eV, as a mean over polarisations. The first transition at that point whose mean Kane energy is 1 eV or more lies 1.44 eV higher.", "Some polarisation reaches 1 per μm at 6.56 eV, and at 6.93 eV all of them do, a spread of 0.37 eV. The first polarisation lies at 35° from b and the last at 44° from a, 83° apart.", "Up to 14 eV, the mean ε₂, smoothed, has peaks of 2.4 at 8.1 eV, 2.2 at 10.2 eV and 1.8 at 11.2 eV.", "The remaining notes are on the crystal's structure and ground state.", "Its volume ends 5% smaller than in the measured structure from which it began."]}, "run_times": {"this_property": ["HSE06 single point with band energies (42 atoms, 18 k-points, bands at 8 k-points): 41 s on 16 vCPUs (AMD EPYC).", "r²SCAN+rVV10 single point with independent-particle optics, 2 runs (42 atoms, 48 k-points): 53 s (1 k-point for the optics, 69 empty bands) and 6.6 min (103 empty bands) on 16 vCPUs (AMD EPYC).", "Together these used 2.2 vCPU-hours."]}}